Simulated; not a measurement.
{"formula": "SrTb2O4", "space_group": "Pnma", "property": "band gap under pressure", "method": {"name": "r²SCAN, from cells of slightly less and more volume with the shape and atoms relaxed, at 0 K", "program": "our DFT code", "known_error": "In our tests of r²SCAN on nine mostly stiff crystals without moments, the gap's dE/d ln V was on average 1.0 eV from the measured one and its dE/dP 7 meV per GPa, though a soft crystal's error per GPa can be many times that; none of those tests used our PAW files with 4f in the core."}, "notes": ["With 4f held in the core, the band edges are those of the other electrons, and the real crystal may have a 4f level between them.", "The remaining notes are on the crystal's structure and ground state.", "Tb is calculated as trivalent, with its 4f electrons held in the core, so their moment and levels are left out. Its PAW file is pslibrary's, regenerated with an added f projector that was set by agreement with VASP.", "Tb's filled 4f level can really lie above the anions' bands, and narrow the gap greatly.", "The gap in r²SCAN is usually too narrow, unless a real 4f level lies inside it."], "caution": "Some of these results are doubtful; see the notes after them.", "structure": {"cell": {"a": 10.082, "b": 3.433, "c": 11.969}, "sites": [["Sr", "4c", 0.2486, 0.25, 0.1494], ["Tb", "4c", 0.0799, 0.25, 0.3885], ["Tb", "4c", 0.0756, 0.25, 0.8885], ["O", "4c", 0.0734, 0.25, 0.5784], ["O", "4c", 0.287, 0.25, 0.8229], ["O", "4c", 0.3722, 0.25, 0.5191], ["O", "4c", 0.4878, 0.25, 0.2837]], "relaxed_in": "r²SCAN", "starting_structure": "a measured one from the Crystallography Open Database"}, "values": {"gap_slope_with_pressure_meV_per_GPa": -7.8, "gap_slope_with_log_volume_eV": 0.87, "least_direct_gap_slope_with_log_volume_eV": 0.87, "hydrostatic_bulk_modulus_GPa": 112}, "ground_state": {"method": "r²SCAN", "program": "our DFT code", "energy_above_hull_meV_per_atom": 0, "band_gap_eV": 4.17, "magnetic_order_without_4f_moments": "none"}, "notes_on_the_results": {"notes": ["With 2% less and more volume (steps of 0.02 in ln V), and the shape and atoms relaxed, the pressure changes by +2.26 and −2.21 GPa, which is a bulk modulus of 112 GPa. Each 1% of volume changes a by 0.54%, b by 0.16% and c by 0.31%.", "The r²SCAN gap changes by −19 meV when squeezed and by +15 meV when stretched, so dE/d ln V is 0.87 eV and dE/dP is −7.8 meV per GPa.", "The gap stays direct, so the least direct gap has nearly the same slope.", "A slope of under 1 eV in the volume is within the method's error, so even its sign is unsure."]}, "run_times": {"this_property": ["Our DFT code, r²SCAN relaxation in a fixed cell, 8 runs (28 atoms, 96 k-points): from 21 s to 37 s (both of those: 4 steps) on 16 vCPUs (AMD EPYC), summing to 3.9 min.", "Our DFT code, r²SCAN single point with band energies, 3 runs (28 atoms, 24 k-points, bands at 36 k-points): 11 to 14 s each on 16 vCPUs (AMD EPYC), summing to 39 s.", "Together these used 73 vCPU-minutes."]}}